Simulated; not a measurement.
{"formula": "BaMgSi2", "space_group": "Pnma", "property": "electric field gradients and quadrupole couplings", "method": {"name": "r²SCAN", "program": "dft", "known_error": "In our tests on 74 crystals, 83 quadrupole couplings of various elements lay typically 10% from the measured ones, and within 25% four times in five, though small ones can be far off."}, "notes": ["The gradients are for atoms at rest. Vzz is the tensor's principal value of largest size. A coupling is the size of eQVzz/h, for the isotope's tabulated quadrupole moment Q (Stone, IAEA, INDC(NDS)-0833, 2021). A site's number counts its element's sites in the structure's order."], "caution": "Some of these results are doubtful; see the notes after them.", "structure": {"cell": {"a": 14.944, "b": 4.548, "c": 11.614}, "sites": [["Ba", "4c", 0.0619, 0.25, 0.244], ["Ba", "4c", 0.3033, 0.25, 0.4869], ["Mg", "4c", 0.0602, 0.25, 0.5607], ["Mg", "4c", 0.3149, 0.25, 0.1903], ["Si", "4c", 0.0282, 0.25, 0.9678], ["Si", "4c", 0.1093, 0.25, 0.7936], ["Si", "4c", 0.2738, 0.25, 0.7871], ["Si", "4c", 0.3701, 0.25, 0.9608]], "relaxed_in": "r²SCAN", "starting_structure": "a calculated one from the Alexandria database"}, "values": {"sites": {"Ba1": {"Vzz_1e21_V_per_m2": -5.02, "asymmetry": 0.87, "isotope": "137Ba", "quadrupole_coupling_size_MHz": 28.6, "highest_NQR_line_MHz": 16.0}, "Ba2": {"Vzz_1e21_V_per_m2": 4.05, "asymmetry": 0.72, "isotope": "137Ba", "quadrupole_coupling_size_MHz": 23.1, "highest_NQR_line_MHz": 12.5}, "Mg1": {"Vzz_1e21_V_per_m2": 0.51, "asymmetry": 0.37, "Vzz_axis": "at 88° to its shortest bond (to Si)", "isotope": "25Mg", "quadrupole_coupling_size_MHz": 2.44, "highest_NQR_line_MHz": 0.715}, "Mg2": {"Vzz_1e21_V_per_m2": 0.29, "asymmetry": 0.96, "Vzz_axis": "at 69° to its shortest bond (to Si)", "isotope": "25Mg", "quadrupole_coupling_size_MHz": 1.4, "highest_NQR_line_MHz": 0.373}, "Si1": {"Vzz_1e21_V_per_m2": -4.53, "asymmetry": 0.86}, "Si2": {"Vzz_1e21_V_per_m2": 2.06, "asymmetry": 0.78}, "Si3": {"Vzz_1e21_V_per_m2": 3.06, "asymmetry": 0.1}, "Si4": {"Vzz_1e21_V_per_m2": 3.2, "asymmetry": 0.26}}}, "ground_state": {"method": "r²SCAN", "program": "dft", "energy_above_hull_meV_per_atom": 8, "magnetic_order": "none"}, "notes_on_the_results": {"notes": ["At Ba1, Ba2, Si1, Si2, Si3 and Si4, a coarser mesh of k-points may change the gradient by up to a quarter, or by 0.04 × 10²¹ V/m² where it is small.", "Where the asymmetry is near 1, Vzz's sign and axis say little."]}, "run_times": {"this_property": ["r²SCAN single point with electric field gradients, 2 runs (32 atoms): 29 s (72 k-points) and 34 s (144 k-points) on 16 vCPUs (AMD EPYC)."]}}